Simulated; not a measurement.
{"formula": "YAsO4", "space_group": "I4_1/amd", "property": "surface energy and band edges", "of": {"face": "(1 0 0)", "termination": "O, with YAsO2 at 1.28 Å beneath it as cut"}, "method": {"name": "r²SCAN on a slab, with HSE06 for the band edges that are marked so", "program": "dft", "known_error": "In our tests on ten faces, ionisation energies were on average 0.4 eV off in HSE06 and 0.8 in r²SCAN, and up to 1.1 and 1.7 too low (MgO), and seven faces' affinities 0.3 and 0.4 eV off on average, and up to 0.9 and 1.2; the surface energy is untested."}, "notes": ["The band edges are the crystal's own, and leave out the face's states in the gap.", "The cut breaks 9.0 Y–O (2.30 Å) bonds per nm², for the two new faces together.", "The slab is bare and stoichiometric. A learned potential (PET-OMat) chose its cut and starting positions, from which r²SCAN relaxed it, with its middle held. A reconstruction may have been missed.", "The remaining notes are on the crystal's structure and ground state.", "The gap in r²SCAN is typically 20 to 30% too narrow, by our tests."], "values": {"surface_energy_J_per_m2": 0.71, "ionisation_energy_eV": 8.19, "electron_affinity_eV": 3.32, "ionisation_energy_hse06_eV": 9.05, "electron_affinity_hse06_eV": 2.94, "gap_at_face_eV": 4.46, "filled_surface_states_above_valence_top_eV": 0.41, "tensile_surface_stress_averaged_over_directions_N_per_m": 1.5, "outer_atoms_move_out_from_slab_middle_A": {"O": -0.02}}, "structure": {"origin_choice": 2, "cell": {"a": 7.067, "c": 6.297}, "sites": [["Y", "4a", 0, 0.75, 0.125], ["As", "4b", 0, 0.25, 0.375], ["O", "16h", 0, 0.0686, 0.2008]], "relaxed_in": "r²SCAN", "starting_structure": "a calculated one from the Materials Project", "slab": {"atoms": 60, "thickness_A": 17.7, "surface_cell": {"a": 6.3, "b": 7.07, "gamma": 90.0}}}, "ground_state": {"method": "r²SCAN", "program": "dft", "energy_above_hull_meV_per_atom": 0, "magnetic_order": "none"}, "run_times": {"this_property": ["The learned potential PET-OMat, first guess at the structure, which DFT may not use (12 atoms): 9 s on 4 vCPUs (AMD EPYC).", "The learned potential PET-OMat, screening and relaxations of candidate slabs, 3 runs (at most 128 atoms): from 95 s (1 face) to 9.0 min (13 faces) on 16 vCPUs (AMD EPYC), summing to 12 min.", "r²SCAN relaxation in a fixed cell, 4 runs (9 k-points, cell with vacuum): from 19 s (36 atoms, 5 steps) to 20 s (60 atoms, 4 steps) on 16 vCPUs, summing to 79 s.", "r²SCAN relaxation in a fixed cell, 2 runs (36 atoms, 9 k-points, cell with vacuum, 4 steps): 22 to 51 s each on 4 vCPUs (Intel Xeon).", "r²SCAN single point, 8 runs: from 6 s (12 atoms, 96 k-points) to 38 s (36 atoms, 16 k-points, cell with vacuum) on 4 vCPUs, summing to 2.8 min.", "r²SCAN single point, 4 runs (cell with vacuum): from 16 s (36 atoms, 16 k-points) to 25 s (60 atoms, 16 k-points) on 16 vCPUs, summing to 85 s.", "r²SCAN single point with band energies, 3 runs (60 atoms, cell with vacuum): from 38 s (16 k-points, bands at 24 k-points) to 60 s (16 k-points, bands at 38 k-points) on 16 vCPUs (AMD EPYC), summing to 2.4 min.", "r²SCAN single point with band energies, 2 runs (12 atoms, bands at 1 k-point): 6 s (32 k-points) and 6 s (45 k-points) on 4 vCPUs (AMD EPYC).", "HSE06 single point with band energies (12 atoms, 32 k-points, bands at 2 k-points): 10 s on 16 vCPUs (AMD EPYC).", "HSE06 single point, 3 runs (36 atoms, cell with vacuum): from 3.6 min (4 k-points) to 5.8 min (9 k-points) on 16 vCPUs (AMD EPYC), summing to 15 min.", "Together these used 8.9 vCPU-hours.", "These runs were for 3 cuts of its faces together."]}}